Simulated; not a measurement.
{"formula": "Sr2PdP2", "space_group": "C2/m", "property": "electric field gradients and quadrupole couplings", "method": {"name": "r²SCAN", "program": "dft", "known_error": "In our tests on 74 crystals, 83 quadrupole couplings of various elements lay typically 10% from the measured ones, and within 25% four times in five, though small ones can be far off."}, "notes": ["The gradients are for atoms at rest. Vzz is the tensor's principal value of largest size. A coupling is the size of eQVzz/h, for the isotope's tabulated quadrupole moment Q (Stone, IAEA, INDC(NDS)-0833, 2021). A site's number counts its element's sites in the structure's order."], "caution": "Some of these results are doubtful; see the notes after them.", "values": {"sites": {"Sr1": {"Vzz_1e21_V_per_m2": -4.24, "asymmetry": 0.22, "Vzz_axis": "at 71° to its shortest bond (to P)", "isotope": "87Sr", "quadrupole_coupling_size_MHz": 31.2, "highest_NQR_line_MHz": 5.19}, "Sr2": {"Vzz_1e21_V_per_m2": -3.26, "asymmetry": 0.82, "Vzz_axis": "at 47° to its shortest bond (to P)", "isotope": "87Sr", "quadrupole_coupling_size_MHz": 24.0, "highest_NQR_line_MHz": 3.78}, "Pd": {"Vzz_1e21_V_per_m2": null}, "P1": {"Vzz_1e21_V_per_m2": 5.29, "asymmetry": 0.42}, "P2": {"Vzz_1e21_V_per_m2": -2.88, "asymmetry": 0.32}}}, "structure": {"cell": {"a": 11.371, "b": 4.099, "c": 10.854, "beta": 109.64}, "sites": [["Sr", "4i", 0.0878, 0, 0.404], ["Sr", "4i", 0.2989, 0, 0.8559], ["Pd", "4i", 0.4292, 0, 0.1761], ["P", "4i", 0.0362, 0, 0.9165], ["P", "4i", 0.3443, 0, 0.354]], "relaxed_in": "r²SCAN", "starting_structure": "a calculated one from the Alexandria database"}, "ground_state": {"method": "r²SCAN", "program": "dft", "energy_above_hull_meV_per_atom": 44, "magnetic_order": "none"}, "notes_on_the_results": {"notes": ["In 10²¹ V/m², Vzz comes out as +13.9 (asymmetry 0.83) at Pd. That isn't given as a value, since it's what is left of large parts that cancel, on which our codes have disagreed.", "At P1 and P2, a coarser mesh of k-points may change the gradient by up to a quarter, or by 0.04 × 10²¹ V/m² where it is small.", "Where the asymmetry is near 1, Vzz's sign and axis say little."]}, "run_times": {"this_property": ["r²SCAN single point with electric field gradients, 2 runs (10 atoms): 16 s (864 k-points) and 35 s (1,800 k-points) on 16 vCPUs (AMD EPYC)."]}}